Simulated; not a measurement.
{"material": "amorphous SiO₂/largely crystalline HfO₂ with an oxide layer of 50% Bi and 50% Ca", "family": "dipole layers between amorphous silica and largely crystalline hafnia", "design": {"dopant": "Ca", "codopant": "Bi", "share": 50}, "added_cations_1e14_per_cm2": {"Bi": 3.63, "Ca": 3.63}, "method": "Learned potentials made this structure. NEP89 quenched the two films, and PET-MAD relaxed them, and then, with every mass set to 25 u, melted the middle of the stack at 5000 K, held it at 3200 K for 4.5 ps, cooled it to 1400 K in 9 ps and then to 100 K, and relaxed it. r²SCAN at 500 eV (PAW, Γ point, dipole correction) then relaxed it for up to 12 steps, towards 0.12 eV/Å. Atoms tagged 0 stayed where the potentials put them, and those tagged 2 moved as one body. The undoped stacks' and crystalline oxides' values were calculated beforehand in the DFT code, with the same PAW files. A threshold shift is the vacuum step of a blank, which is the same stack with a layer of HfO₂, less this stack's.", "check_against_measurements": "This method missed its check: for six elements, differences between mean shifts were 0.32 V off, where 0.25 was allowed and predicting no change gives 0.44. That supports a large change's direction, and not its size. The other quantities are unchecked. No measured shift was compared for Bi. No measured shift was compared for Ca.", "limits": "There is no silicon channel, gate metal or fixed charge, and the layer was put at the interface by hand. The potentials have no explicit long-range electrostatics. PET-MAD's energies favour large dipoles more than r²SCAN's do, so it probably exaggerates differences between layers. The slab's free faces can set its gap. The melt's height is fixed by an assumed volume for each oxide, which the added thickness mostly repeats.", "note": "This is one small glass. Its step scatters from glass to glass by 0.6 to 1.2 V, depending on the layer, so only the mean of many is a prediction. A state's shares are as the DFT code divides it among the atoms, and another division would give other shares.", "zero_of_the_shifts": "The blank only adds HfO₂ to HfO₂, which should shift nothing, yet its vacuum step lies 0.26 ± 0.05 V from that of the stack with no layer, for an unknown cause. So the zero of these shifts is unsure by about that much, and those from the blank were mostly more negative than the measured ones.", "threshold_shift_of_all_cells_V": {"mean": -0.897, "standard_error": 0.081, "cells": 127, "mean_from_the_stack_with_no_layer": -0.626}, "r2SCAN": {"vacuum_step_hafnia_less_silica_eV": -0.984, "slab_gap_eV": 3.893, "highest_filled_state_shares": {"O": 0.93, "Si": 0.0, "Hf": 0.04, "Ca": 0.0, "Bi": 0.03}, "lowest_empty_state_shares": {"O": 0.44, "Si": 0.02, "Hf": 0.03, "Ca": 0.01, "Bi": 0.49}, "threshold_shift_V": -0.793, "largest_force_left_eV_per_angstrom": 0.118, "dopants": {"Bi": {"effective_coordination_number": 3.28, "oxygen_bond_angstrom": 2.16, "share_of_its_oxygens_on_Si": 0.5, "share_of_its_oxygens_on_Hf": 0.57}, "Ca": {"effective_coordination_number": 5.08, "oxygen_bond_angstrom": 2.355, "share_of_its_oxygens_on_Si": 0.59, "share_of_its_oxygens_on_Hf": 0.41}}, "Si_O_Si_bridges": 40, "oxygens_on_one_Si": 16, "O_O_bonds": 0}, "structure_from_the_learned_potentials": {"cell_angstrom": [10.5, 10.5, 30.0], "elements": "O O Si O Si Si Si O O O O Si O O O O O O O Si O Si O Si O Si Si O O Si O Si O O O O O Si O O Si O Si Si O O Si O O O O Si Si O O O Si O Si O O O O O O O O Si O Si Si O O O O O Hf O O Hf Hf Hf O O Hf O O O O O Hf O O Hf Hf Hf Hf O O O O O Hf O Hf O O O Hf O O O O O O O Hf Hf Hf Hf Hf O Hf Hf O O O O O O Hf O O Hf O O O Hf O O Hf O O O Ca Bi O O O Ca O Bi O Ca O Bi Bi Ca O O O O", "tags": "101011100100100101101010100100100100001110111010000001001110011101100010112121111111211222211212121111211221211222221111112121111111211112211111111111111111111111", "positions_angstrom": [[3.45, 1.192, 10.178], [4.858, 1.587, 7.873], [5.062, 6.982, 9.734], [4.294, 5.002, 6.951], [0.596, 3.495, 11.902], [2.775, 0.991, 11.651], [1.663, 6.375, 15.999], [9.667, 4.363, 6.355], [8.791, 8.791, 8.499], [1.636, 2.206, 11.757], [9.619, 6.216, 8.019], [8.195, 3.984, 6.976], [4.795, 6.251, 11.171], [8.882, 0.385, 5.404], [7.023, 5.058, 6.62], [10.364, 3.862, 10.466], [2.601, 3.229, 6.139], [2.052, 10.174, 12.163], [7.974, 2.636, 10.89], [2.325, 1.642, 6.24], [1.938, 6.384, 17.595], [7.65, 1.052, 6.25], [1.217, 0.181, 15.328], [9.894, 7.629, 8.755], [5.649, 9.34, 12.548], [5.708, 5.776, 7.208], [1.197, 8.036, 6.479], [2.642, 2.694, 18.34], [0.794, 8.129, 8.077], [0.125, 5.529, 6.925], [5.683, 8.452, 10.025], [8.999, 10.402, 8.504], [2.305, 1.253, 7.843], [3.945, 3.976, 13.49], [0.942, 1.291, 5.498], [7.701, 0.554, 7.802], [5.988, 5.991, 8.795], [3.509, 1.893, 8.75], [6.919, 0.142, 10.686], [9.097, 6.422, 12.887], [2.392, 4.207, 13.927], [0.524, 9.231, 5.627], [6.54, 9.16, 11.158], [5.019, 0.16, 13.438], [9.958, 3.137, 12.947], [8.339, 3.732, 8.573], [4.02, 2.086, 17.718], [3.242, 3.494, 8.76], [4.696, 9.592, 7.316], [5.389, 7.23, 6.546], [7.774, 2.646, 6.197], [4.857, 0.524, 6.615], [4.173, 8.086, 7.224], [8.172, 5.341, 10.685], [3.883, 7.493, 8.717], [3.593, 0.827, 5.631], [8.742, 3.887, 10.138], [3.959, 9.809, 14.383], [8.81, 6.73, 11.357], [1.544, 5.079, 7.585], [6.196, 0.616, 5.716], [8.707, 0.514, 12.545], [4.154, 1.205, 12.548], [9.943, 7.312, 10.353], [0.556, 6.672, 5.858], [9.314, 0.553, 9.946], [1.558, 4.671, 12.579], [10.387, 0.167, 5.984], [2.803, 8.039, 6.363], [2.924, 4.26, 7.354], [8.262, 1.006, 11.124], [10.269, 0.291, 7.594], [4.997, 2.858, 21.345], [8.575, 1.095, 21.785], [6.143, 4.627, 22.772], [6.832, 9.738, 16.243], [1.869, 6.373, 23.749], [3.489, 5.011, 19.812], [7.757, 1.13, 17.866], [1.892, 6.358, 19.618], [5.153, 6.132, 18.999], [2.79, 9.853, 16.35], [6.53, 4.816, 19.146], [8.568, 8.362, 21.82], [9.554, 1.124, 23.527], [8.494, 9.081, 18.09], [0.574, 4.789, 19.922], [6.142, 1.126, 22.779], [8.34, 2.874, 23.874], [3.198, 8.125, 23.71], [7.031, 6.379, 22.154], [8.639, 3.901, 17.96], [6.589, 4.894, 13.456], [1.869, 9.87, 23.753], [4.085, 8.126, 21.869], [7.032, 2.876, 22.154], [1.645, 2.919, 19.987], [8.338, 6.369, 23.869], [4.872, 6.095, 17.023], [9.46, 6.639, 18.388], [3.219, 7.988, 19.897], [0.594, 7.8, 20.169], [9.556, 4.625, 23.514], [4.529, 9.233, 17.171], [6.815, 3.049, 18.131], [3.194, 1.123, 23.7], [0.117, 2.867, 22.811], [6.187, 0.961, 14.142], [7.032, 9.877, 22.157], [8.57, 4.508, 21.704], [2.584, 9.644, 21.902], [8.337, 9.871, 23.88], [0.116, 6.372, 22.813], [0.116, 9.87, 22.822], [6.141, 8.126, 22.781], [0.829, 4.62, 24.587], [4.124, 4.648, 21.884], [4.077, 1.103, 21.828], [5.669, 7.774, 16.352], [8.981, 4.962, 19.543], [7.544, 1.117, 15.633], [5.179, 6.415, 21.165], [9.554, 8.125, 23.523], [9.096, 8.241, 19.807], [3.196, 4.626, 23.699], [0.135, 5.985, 15.639], [2.173, 7.905, 15.438], [10.422, 2.202, 19.464], [9.42, 1.531, 15.288], [1.788, 9.832, 18.018], [6.382, 9.927, 18.252], [5.022, 9.889, 21.3], [0.828, 1.125, 24.596], [8.838, 1.062, 19.729], [7.941, 6.57, 20.36], [5.171, 1.187, 18.514], [7.468, 2.584, 20.112], [1.868, 2.872, 23.747], [0.827, 8.119, 24.594], [7.402, 9.953, 20.106], [1.681, 9.641, 19.966], [6.133, 7.861, 18.498], [2.547, 3.137, 21.839], [2.661, 6.347, 21.881], [6.948, 7.127, 13.522], [0.777, 1.952, 16.318], [1.663, 2.966, 14.644], [3.459, 1.263, 16.446], [7.505, 6.982, 15.743], [0.198, 0.838, 13.338], [2.608, 5.412, 15.036], [3.24, 8.011, 13.486], [6.99, 2.957, 16.011], [5.225, 4.46, 15.408], [2.523, 1.04, 20.381], [5.403, 4.243, 11.926], [9.314, 7.762, 16.549], [9.026, 4.617, 14.312], [7.672, 7.992, 11.49], [4.938, 7.282, 14.516], [10.2, 10.078, 20.008], [4.888, 3.408, 17.388]]}, "structure_after_r2SCAN": {"cell_angstrom": [10.5, 10.5, 30.0], "elements": "O O Si O Si Si Si O O O O Si O O O O O O O Si O Si O Si O Si Si O O Si O Si O O O O O Si O O Si O Si Si O O Si O O O O Si Si O O O Si O Si O O O O O O O O Si O Si Si O O O O O Hf O O Hf Hf Hf O O Hf O O O O O Hf O O Hf Hf Hf Hf O O O O O Hf O Hf O O O Hf O O O O O O O Hf Hf Hf Hf Hf O Hf Hf O O O O O O Hf O O Hf O O O Hf O O Hf O O O Ca Bi O O O Ca O Bi O Ca O Bi Bi Ca O O O O", "tags": "101011100100100101101010100100100100001110111010000001001110011101100010112121111111211222211212121111211221211222221111112121111111211112211111111111111111111111", "positions_angstrom": [[3.455, 1.197, 10.175], [4.858, 1.587, 7.873], [5.073, 7.005, 9.728], [4.294, 5.002, 6.951], [0.647, 3.632, 11.846], [2.822, 1.114, 11.671], [1.65, 6.735, 15.934], [9.667, 4.363, 6.355], [8.791, 8.791, 8.499], [1.688, 2.327, 11.754], [9.619, 6.216, 8.019], [8.195, 3.984, 6.976], [4.787, 6.293, 11.157], [8.882, 0.385, 5.404], [7.023, 5.058, 6.62], [10.407, 3.928, 10.396], [2.601, 3.229, 6.139], [2.134, 10.291, 12.229], [8.027, 2.672, 10.878], [2.325, 1.642, 6.24], [1.933, 6.755, 17.526], [7.65, 1.052, 6.25], [1.259, 0.519, 15.263], [9.894, 7.629, 8.755], [5.692, 9.501, 12.508], [5.708, 5.776, 7.208], [1.197, 8.036, 6.479], [2.652, 3.109, 18.214], [0.794, 8.129, 8.077], [0.125, 5.529, 6.925], [5.686, 8.484, 10.011], [8.999, 10.402, 8.504], [2.305, 1.253, 7.843], [3.937, 4.209, 13.52], [0.942, 1.291, 5.498], [7.701, 0.554, 7.802], [5.988, 5.991, 8.795], [3.509, 1.893, 8.75], [6.968, 0.189, 10.622], [9.11, 6.502, 12.883], [2.378, 4.498, 13.898], [0.524, 9.231, 5.627], [6.561, 9.224, 11.116], [5.118, 0.351, 13.392], [9.99, 3.287, 12.871], [8.339, 3.732, 8.573], [4.042, 2.496, 17.607], [3.242, 3.494, 8.76], [4.696, 9.592, 7.316], [5.389, 7.23, 6.546], [7.774, 2.646, 6.197], [4.857, 0.524, 6.615], [4.173, 8.086, 7.224], [8.199, 5.379, 10.677], [3.883, 7.493, 8.717], [3.593, 0.827, 5.631], [8.776, 3.929, 10.127], [4.091, 10.026, 14.392], [8.82, 6.773, 11.352], [1.544, 5.079, 7.585], [6.196, 0.616, 5.716], [8.753, 0.563, 12.516], [4.212, 1.382, 12.52], [9.969, 7.338, 10.352], [0.556, 6.672, 5.858], [9.356, 0.572, 9.926], [1.592, 4.834, 12.482], [10.387, 0.167, 5.984], [2.803, 8.039, 6.363], [2.924, 4.26, 7.354], [8.303, 1.046, 11.093], [10.269, 0.291, 7.594], [5.003, 3.315, 21.268], [8.57, 1.55, 21.707], [6.139, 5.084, 22.695], [6.829, 10.087, 16.188], [1.864, 6.831, 23.672], [3.486, 5.434, 19.746], [7.774, 1.526, 17.785], [1.897, 6.794, 19.544], [5.19, 6.553, 18.94], [2.824, 10.218, 16.292], [6.587, 5.246, 19.002], [8.559, 8.803, 21.744], [9.549, 1.582, 23.449], [8.51, 9.479, 18.01], [0.582, 5.235, 19.855], [6.137, 1.584, 22.702], [8.335, 3.332, 23.796], [3.194, 8.582, 23.633], [7.027, 6.837, 22.076], [8.687, 4.278, 17.865], [6.61, 5.086, 13.438], [1.864, 10.328, 23.675], [4.079, 8.582, 21.795], [7.027, 3.333, 22.077], [1.694, 3.383, 19.893], [8.333, 6.826, 23.792], [4.803, 6.541, 17.0], [9.46, 7.038, 18.328], [3.207, 8.447, 19.828], [0.599, 8.244, 20.078], [9.551, 5.082, 23.437], [4.534, 9.634, 17.162], [6.846, 3.462, 18.016], [3.19, 1.58, 23.623], [0.112, 3.324, 22.733], [6.298, 1.193, 14.025], [7.027, 10.334, 22.08], [8.565, 4.949, 21.627], [2.589, 10.116, 21.831], [8.332, 10.328, 23.802], [0.112, 6.83, 22.736], [0.111, 10.328, 22.745], [6.136, 8.584, 22.704], [0.824, 5.077, 24.509], [4.119, 5.097, 21.819], [4.077, 1.558, 21.756], [5.643, 8.184, 16.279], [8.972, 5.365, 19.46], [7.563, 1.467, 15.584], [5.177, 6.861, 21.089], [9.549, 8.582, 23.445], [9.106, 8.666, 19.738], [3.192, 5.084, 23.621], [0.12, 6.355, 15.59], [2.192, 8.257, 15.386], [10.455, 2.652, 19.448], [9.434, 1.868, 15.228], [1.807, 10.305, 17.952], [6.394, 10.322, 18.198], [5.027, 10.343, 21.215], [0.824, 1.582, 24.518], [8.859, 1.516, 19.664], [7.932, 6.998, 20.29], [5.195, 1.62, 18.418], [7.479, 3.039, 20.022], [1.863, 3.329, 23.67], [0.823, 8.577, 24.517], [7.418, 10.397, 20.033], [1.684, 10.094, 19.901], [6.159, 8.263, 18.43], [2.549, 3.578, 21.766], [2.66, 6.804, 21.806], [7.01, 7.299, 13.529], [0.789, 2.242, 16.33], [1.587, 3.348, 14.685], [3.488, 1.638, 16.351], [7.46, 7.308, 15.756], [0.201, 1.044, 13.329], [2.577, 5.784, 14.922], [3.254, 8.266, 13.437], [7.029, 3.331, 15.89], [5.198, 4.954, 15.356], [2.558, 1.498, 20.284], [5.42, 4.342, 11.964], [9.285, 8.113, 16.481], [9.042, 4.683, 14.338], [7.686, 8.049, 11.449], [4.972, 7.487, 14.466], [10.201, 10.518, 19.926], [4.911, 3.819, 17.273]]}, "run_times": ["melt and quench of 2 cells with the learned potential PET-MAD, 64 runs (162 atoms): 3,067 to 6,773 s each on 4 vCPUs (AMD EPYC, Intel Xeon).", "r²SCAN relaxation, 128 runs (162 atoms): 112 to 903 s each on 16 vCPUs (AMD EPYC, Intel Xeon).", "HSE06 single point, 4 runs (162 atoms): 463 to 796 s each on 16 vCPUs (AMD EPYC)."]}